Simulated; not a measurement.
{"formula": "NaTlS2", "space_group": "R-3m", "property": "spin–orbit splittings at the band edges", "method": {"name": "r²SCAN with spin–orbit coupling", "program": "dft", "known_error": "In our tests on 11 semiconductors with no atom heavier than tellurium, r²SCAN's split-off energies were typically 5% under the measured ones (in Carrier and Wei, arXiv:cond-mat/0403409), while its gaps are usually too narrow, and its spin splittings have had only one test against measurement (Sakano et al., arXiv:1205.3005)."}, "notes": ["The bands, and so the gap, were made self-consistent with spin–orbit coupling, with no atom moved.", "The crystal has an inversion, which with time reversal keeps every level twofold, so no band's spins are split.", "Coordinates of k are in the reciprocal axes of the conventional cell."], "caution": "The crystal's structure or ground state is in some doubt; see the notes after the results.", "values": {"r²SCAN_gap_without_the_coupling_eV": 1.05, "r²SCAN_gap_with_the_coupling_eV": 1.05, "valence_top_at": "zone-boundary point k = (0, 0, 1.5)", "conduction_bottom_at": "zone-boundary point k = (0, 0.5, 1)", "valence_spin_splitting_meV": 0, "valence_spin_splitting_coefficient_α_eV_Å": 0, "conduction_spin_splitting_meV": 0, "conduction_spin_splitting_coefficient_α_eV_Å": 0}, "structure": {"cell": {"a": 3.922, "c": 20.023}, "sites": [["Na", "3a", 0, 0, 0], ["Tl", "3b", 0, 0, 0.5], ["S", "6c", 0, 0, 0.2426]], "relaxed_in": "r²SCAN", "starting_structure": "a calculated one from the Open Quantum Materials Database"}, "ground_state": {"method": "r²SCAN", "program": "dft", "energy_above_hull_meV_per_atom": 6, "magnetic_order": "none"}, "notes_on_the_results": {"notes": ["Without the coupling, neither edge is a threefold level that lies clear of the other bands, so no split-off energy is given.", "The remaining notes are on the crystal's structure and ground state.", "The crystal lies 6 meV per atom above another structure of this formula, one from Alexandria in space group Pna2_1.", "Without spin–orbit coupling, a narrow gap in r²SCAN of a compound of Sb, Te, Hg or Tl can be too wide as well as too narrow."]}, "run_times": {"this_property": ["r²SCAN+SOC single point with band energies (4 atoms, 108 k-points, with a search for the band edges over many further k-points): 4 s on 16 vCPUs (AMD EPYC)."]}}